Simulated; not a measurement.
{"formula": "MoCoGa", "space_group": "I4mm", "property": "magnetic ground state among collinear orders", "method": {"name": "r²SCAN", "program": "dft", "known_error": "On metals of V to Ni other than oxides and halides in our tests, it told rightly whether a magnet has a net moment or is an antiferromagnet in 82 of 96, made strong magnets' net moments 14% too large on average, and gave moments to 13 of 22 that have no magnetic order. Its competing phases and elements may have used any of our builds. Put on one zero, their energies agreed within 0.13 meV per atom in nine of ten, but about one magnetic run in fifty ended in another state."}, "notes": ["The moments are spins alone, and a site's is that within a sphere whose radius is about 0.4 of its atom's shortest bond.", "r²SCAN puts the magnetic metals Cr, Fe and Co too low in energy beside many of their compounds, so one that has been made can seem unstable, most of all where that element is among its competing phases.", "Plain r²SCAN's moments in the antiferromagnetic metals that we tested were about right where the measured ones are large, but 1 to 2 μB too high where those are about 2 μB or less. Plain r²SCAN also gives moments, small or large, to many metals that have no magnetic order."], "caution": "Some of these results are doubtful; see the notes after them.", "values": {"magnetic_order": "antiferromagnetic", "kind_of_order_is_decided_in_this_method": true, "net_moment_μB_per_formula_unit": 0.0, "site_moments_μB": {"Co": [1.05, -1.05]}, "list_of_orders": [{"order": "the ground state's order (spins opposed in none of the Co–Co pairs at 2.80 Å and all at 5.39 Å)", "energy_meV_per_magnetic_atom": -19.9}, {"order": "spins opposed in half of the Co–Co pairs at 2.80 Å and half at 5.39 Å", "energy_meV_per_magnetic_atom": -3.3}, {"order": "parallel spins", "energy_meV_per_magnetic_atom": 0}, {"order": "spins opposed in half of the Co–Co pairs at 2.80 Å and 3/4 at 5.39 Å", "energy_meV_per_magnetic_atom": 21}, {"order": "spins opposed in all of the Co–Co pairs at 2.80 Å and half at 5.39 Å", "energy_meV_per_magnetic_atom": 71}]}, "structure": {"cell": {"a": 2.813, "c": 9.968}, "sites": [["Mo", "2a", 0, 0, 0], ["Co", "2a", 0, 0, 0.3374], ["Ga", "2a", 0, 0, 0.691]], "relaxed_in": "r²SCAN", "starting_structure": "a calculated one from the Alexandria database"}, "ground_state": {"method": "r²SCAN", "program": "dft", "energy_above_hull_meV_per_atom": 103}, "notes_on_the_results": {"notes": ["By their coarse meshes of k-points, the list's energies can be several meV off.", "Spins are parallel out to 3.98 Å, and opposed in all of the Co–Co pairs at 5.37 Å and in none at 5.63 Å. The spins form alternating (001) layers, 5.0 Å apart.", "This is the lowest state found from seven collinear starts. The list's distances and energies, per Co, are from rougher runs with fewer k-points, on the structure relaxed from parallel spins. With the two compared states relaxed and with the full k-points, this state lies 21 meV per Co below parallel spins. The list leaves out further states, from +25 up."]}}